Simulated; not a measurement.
{"film": "amorphous In–Ga–Zn oxide (In:Ga:Zn = 1:3:6)", "defect": "one H in an oxygen vacancy", "method": "Plane-wave PAW DFT in VASP 6.6.1, with the potentials In_d, Ga_d_GW, Zn, O and H, at 450 eV, in a periodic amorphous cell of about 72 metal atoms, made self-consistent at the one k-point (¼, ¼, ¼). Each run begins with a rough one in PBEsol, which in a charged cell gives a BRMIX warning, as it starts from neutral atoms. Every run is a single point at a structure that r²SCAN relaxed in our DFT code, in a cell that a learned potential had quenched. A defect's structure is a minimum from a search about one site. It needn't be the lowest there, nor its charge the stable one. The cell has one defect for about 100 O, and a uniform background cancels any charge. Its O are matched to the perfect film's by the least movement, which also names any vacant site, and a distance from the defect is from the nearest of that site and its H. r²SCAN and LAK are meta-GGAs, and HSE06 is a screened hybrid. A quadrupole coupling, as NMR sees it, is C_Q = eQV_zz/h, where V_zz is the largest principal value in size of the electric field gradient at the nucleus, with the atoms at rest and no spin. η is that tensor's asymmetry, from 0 to 1, and near 1 the sign of C_Q means little. Q is 2.85783 for ²H, −25.58 for ¹⁷O, 772 for ¹¹⁵In, 107 for ⁷¹Ga and 122 for ⁶⁷Zn, in mb (Pyykkö, Mol. Phys. 116, 1328, 2018), the last good to 8%. The cores are frozen, so their polarisation is left out. The atoms described are any H, any hydroxyl's O, the nearest metal to any H on metal and, where electrons are trapped, the nearby metal or pair of metals whose spheres gain most s electrons in r²SCAN. Beside an H, those must also match the metals that hold the electrons in our DFT code. If that leaves no O or no metal, the most changed one is added, which is that within 4 Å whose 1s level the defect moves most, up or down. In, Ga and Zn count as bonded to O within 2.65, 2.35 and 2.5 Å, and to H within 2.45, 2.2 and 2.25, and H to O within 1.3.", "film's_making": "The film is modelled by 8 cubic, periodic and stoichiometric cells of 154 atoms, with no surface and no hydrogen of their own. A learned potential cooled each from a melt, at 10 K/ps from 1,900 to 700 K, at no pressure. r²SCAN relaxed the cells to zero pressure, though a cube keeps a shear stress of about 1 GPa, and aged them: it put a vacancy (neutral, and +2) or a proton at each O, or a hydride beside each metal atom, relaxed, undid that and relaxed again, and kept any form that was over 0.04 eV lower with no O–O or metal–metal bond. A wider search can still find lower ones. A sputtered or ALD film isn't made so, and its structure may differ.", "known_errors": "Against PySCF's r²SCAN with all electrons in 11 small molecules, the gradients at In, Ga and Zn were on average 10 to 12% too small with the usual potentials, and 2 to 4% with semicore ones, which free the next s and p shells. With either they were about 4% too small at O, and 3% too large at H. In four cells of amorphous InGaZnO₄, semicore potentials raised In's by 10%, Ga's by 9% and Zn's by 4%. No value here is corrected for that. In five defects' cells with the usual potentials, a cutoff of 600 eV or four k-points moved an element's in r²SCAN by under 1% on average. No larger cell was tried, and no second code has repeated a film.", "lab_check": "Against seven measured couplings of Zn, Ga and O in crystalline oxides and hydroxides, r²SCAN's median miss was 20%, which misses our bar of 15%, LAK's 20% and HSE06's 18%. r²SCAN's were 20 to 26% too small at three Ga, 43% at the one Zn, and up to 17% too large at three O. With semicore potentials, which we tried afterwards, its median miss was 18%. We found none at In or H, or in a film.", "series": "Quadrupole couplings: single H atoms in oxygen vacancies in amorphous In–Ga–Zn oxide (In:Ga:Zn = 1:3:6)", "cell": {"name": "cell 6, site 124, from a later search", "atoms_with_no_defect": "In7 Ga21 Zn42 O84", "side_Å": 12.43, "film's_density_g/cm³": 5.44}, "charge": "−1", "hydrogen_is": "H on metal", "metals_about_the_vacant_site_in_the_perfect_film": "GaZn2", "atoms_within_4_Å_of_the_defect_or_described_below,_by_their_numbers_in_this_cell,_xyz_in_Å": "the vacant site: -0.27 2.06 1.32; H 153: 0.00 0.00 0.00; Zn 31: -1.24 2.39 2.12; Zn 40: 0.27 -1.30 0.91; Ga 7: 1.06 1.28 1.93; Zn 59: -1.17 -0.48 -1.29; O 132: -2.45 3.10 0.74; O 114: 2.10 1.73 0.39; O 147: -2.24 -1.28 0.30; O 116: 1.70 -0.53 2.08; O 109: 0.19 -1.50 -2.29; O 117: -1.32 1.46 -1.92; Ga 21: 1.75 3.48 -0.03; Zn 61: -1.60 3.17 -1.01; O 152: 1.42 4.50 1.47; O 141: 0.39 3.56 -1.25; O 74: -2.76 0.94 2.79; Zn 50: 0.50 1.97 -2.42; O 136: 0.75 -3.06 0.31; O 148: -0.65 -0.67 3.10; O 77: -1.91 3.79 3.52; O 99: 2.35 1.88 3.27; Zn 51: -2.37 -0.94 2.17; Zn 46: 1.98 3.78 3.22; Zn 68: 3.22 0.75 -0.89; O 108: 2.10 0.93 -2.63; Ga 25: 0.75 -3.08 -1.57; Zn 49: -1.54 0.54 4.29; Zn 39: -3.98 2.03 1.31; Ga 14: -0.72 3.54 4.86; O 113: -3.23 -0.54 -2.10; Zn 54: 1.41 -0.70 -3.59; Ga 11: -3.88 -0.86 -0.39", "about_this_form": ["A wider search in r²SCAN has since found a lower form at this site and charge.", "Its H is bonded as at charge +1, and metals nearby trap the two further electrons. Except in Ga-rich films with no In, such forms nearly always lie over their site's form at +1 in HSE06, even with the Fermi level at the conduction edge."], "nuclei": [{"nucleus": "²H of atom 153", "is": "an H on metal", "neighbours_(and_how_many_O_each_metal_has)": "Zn at 1.61 Å (3 O), Zn at 1.80 Å (4 O); nearest O at 2.60 and 2.74 Å", "C_Q_MHz": {"r²SCAN": 0.05, "LAK": 0.052, "HSE06": 0.052}, "η": {"r²SCAN": 0.71, "LAK": 0.72, "HSE06": 0.73}}, {"nucleus": "¹⁷O of atom 147", "is": "the most changed O within 4 Å", "neighbours_(and_how_many_O_each_metal_has)": "Ga at 1.83 Å (4 O), Zn at 1.90 Å (4 O), Zn at 2.08 Å (4 O)", "from_the_defect_Å": 2.6, "in_the_perfect_film": "Ga at 1.94 Å (4 O), Zn at 1.98 Å (4 O), Zn at 2.10 Å (5 O), Zn at 2.10 Å (4 O)", "moved_from_there_Å": 0.39, "in_the_perfect_film_in_r²SCAN": {"C_Q_MHz": 5.78, "η": 0.5}, "C_Q_MHz": {"r²SCAN": 4.36, "LAK": 4.04, "HSE06": 4.56}, "η": {"r²SCAN": 0.12, "LAK": 0.13, "HSE06": 0.13}}, {"nucleus": "⁶⁷Zn of atom 40", "is": "the nearest metal to an H on metal", "neighbours": "O at 1.92, 2.00 and 2.45 Å; H at 1.61 Å; nearest metal Zn at 2.75 Å", "from_the_defect_Å": 1.61, "in_the_perfect_film": "O at 1.93, 1.97, 2.10, 2.14 and 2.41 Å; nearest metal Zn at 2.72 Å", "moved_from_there_Å": 0.53, "in_the_perfect_film_in_r²SCAN": {"C_Q_MHz": 18.0, "η": 0.71}, "C_Q_MHz": {"r²SCAN": 33.9, "LAK": 34.6, "HSE06": 34.6}, "η": {"r²SCAN": 0.58, "LAK": 0.58, "HSE06": 0.61}}, {"nucleus": "⁷¹Ga of atom 7", "is": "a metal with a share of the trapped electrons", "neighbours": "O at 1.91, 1.93 and 1.96 Å; nearest metal Zn at 2.55 Å", "from_the_defect_Å": 1.65, "in_the_perfect_film": "O at 1.82, 1.82, 1.85 and 1.91 Å; nearest metal Ga at 3.00 Å", "moved_from_there_Å": 0.34, "s_electrons_gained_in_r²SCAN": 0.11, "in_the_perfect_film_in_r²SCAN": {"C_Q_MHz": 18.3, "η": 0.81}, "C_Q_MHz": {"r²SCAN": -25.4, "LAK": -27.2, "HSE06": -26.5}, "η": {"r²SCAN": 0.31, "LAK": 0.3, "HSE06": 0.3}}, {"nucleus": "⁶⁷Zn of atom 31", "is": "a metal with a share of the trapped electrons", "neighbours": "O at 1.97, 2.09 and 2.21 Å; nearest metal Ga at 2.55 Å", "from_the_defect_Å": 1.3, "in_the_perfect_film": "O at 1.91, 1.95, 1.95 and 2.00 Å; nearest metal Zn at 2.68 Å", "moved_from_there_Å": 0.67, "s_electrons_gained_in_r²SCAN": 0.06, "in_the_perfect_film_in_r²SCAN": {"C_Q_MHz": -11.8, "η": 0.92}, "C_Q_MHz": {"r²SCAN": -23.0, "LAK": -24.3, "HSE06": -24.4}, "η": {"r²SCAN": 0.53, "LAK": 0.51, "HSE06": 0.51}}], "other_atoms_within_4_Å": {"columns": "the atom (and its neighbours), its distance from the defect in Å, C_Q in MHz in the perfect film in r²SCAN, the same here in r²SCAN, LAK and HSE06, and η here in r²SCAN", "rows": ["Zn 59 (4 O and 1 H, was 4 O) 1.80 -25.2 -8.6 -8.5 -8.7 0.83", "O 132 (Zn4) 2.49 -3.07 2.21 2.04 2.33 0.64", "O 114 (Ga2Zn) 2.57 4.03 5.23 4.91 5.42 0.10", "O 116 (Ga2Zn2, was GaZn2) 2.74 4.88 -2.24 -2.14 -2.29 0.42", "O 109 (GaZn2) 2.75 5.19 5.33 4.96 5.50 0.12", "O 117 (Zn4) 2.75 -1.71 2.81 2.62 2.92 0.86", "Ga 21 (4 O) 2.81 14.4 11.1 11.1 11.5 0.37", "Zn 61 (4 O) 2.90 20.0 -20.1 -20.4 -20.8 0.35", "O 152 (InGaZn2) 2.98 1.53 1.71 1.63 1.70 0.78", "O 141 (GaZn3) 3.04 -2.03 2.93 2.74 3.04 0.91", "O 74 (Zn5, was Zn4) 3.09 -1.26 -1.15 -1.15 -1.16 0.55", "Zn 50 (4 O) 3.16 -15.6 -19.4 -19.7 -20.4 0.36", "O 136 (Ga2Zn, was Ga2Zn2) 3.16 -2.68 3.46 3.21 3.66 0.63", "O 148 (GaZn3) 3.24 2.87 4.44 4.29 4.58 0.51", "O 77 (InGaZn) 3.24 4.78 4.51 4.15 4.74 0.83", "O 99 (InGaZn2, was GaZn2) 3.28 -3.16 1.97 1.91 2.01 0.81", "Zn 51 (4 O) 3.35 21.3 21.4 21.8 21.6 0.48", "Zn 46 (4 O) 3.42 19.4 18.7 19.0 19.0 0.72", "Zn 68 (4 O) 3.42 19.0 21.2 21.6 21.4 0.31", "O 108 (Zn4) 3.49 0.88 0.80 0.76 0.85 0.29", "Ga 25 (4 O) 3.54 13.9 12.4 12.3 13.0 0.26", "Zn 49 (4 O) 3.57 15.4 -13.5 -13.7 -14.0 0.59", "Zn 39 (4 O) 3.70 26.4 31.7 32.3 32.2 0.21", "Ga 14 (4 O) 3.87 16.4 -16.7 -16.8 -17.6 0.98", "O 113 (GaZn3) 3.89 2.94 3.14 2.92 3.27 0.55", "Zn 54 (4 O) 3.92 16.7 -18.3 -18.6 -19.0 0.81", "Ga 11 (4 O) 4.00 18.6 10.0 10.1 10.6 0.83"]}, "run_times": ["r²SCAN ground state, with core levels and field gradients, in VASP, 2 runs (154 atoms): 434 to 540 s each on 16 vCPUs (AMD EPYC, Intel Xeon).", "LAK ground state, with core levels and field gradients, in VASP (154 atoms): 709 s on 16 vCPUs (AMD EPYC).", "HSE06 ground state, with core levels and field gradients, in VASP (154 atoms): 3,875 s on 16 vCPUs (AMD EPYC)."]}